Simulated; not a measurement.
{"formula": "LaGaO3", "space_group": "Pm-3m", "property": "electric field gradients and quadrupole couplings", "method": {"name": "r²SCAN", "program": "dft", "known_error": "In our tests on 74 crystals, 83 quadrupole couplings of various elements lay typically 10% from the measured ones, and within 25% four times in five, though small ones can be far off."}, "notes": ["The gradients are for atoms at rest. Vzz is the tensor's principal value of largest size. A coupling is the size of eQVzz/h, for the isotope's tabulated quadrupole moment Q (Stone, IAEA, INDC(NDS)-0833, 2021).", "The remaining notes are on the crystal's structure and ground state.", "The gap in r²SCAN is typically 20 to 30% too narrow, by our tests."], "values": {"sites": {"La": {"Vzz_1e21_V_per_m2": 0.0}, "Ga": {"Vzz_1e21_V_per_m2": 0.0}, "O": {"Vzz_1e21_V_per_m2": 4.04, "asymmetry": 0.0, "Vzz_axis": "along ⟨100⟩ (towards a neighbouring Ga)", "isotope": "17O", "quadrupole_coupling_size_MHz": 2.5, "highest_NQR_line_MHz": 0.75}}}, "structure": {"cell": {"a": 3.878}, "sites": [["La", "1a", 0, 0, 0], ["Ga", "1b", 0.5, 0.5, 0.5], ["O", "3c", 0, 0.5, 0.5]], "relaxed_in": "r²SCAN", "starting_structure": "a calculated one from the Materials Project"}, "ground_state": {"method": "r²SCAN", "program": "dft", "energy_above_hull_meV_per_atom": 40, "magnetic_order": "none"}, "notes_on_the_results": {"notes": ["By Löwdin's projections, O's p orbital along the axis of Vzz holds 1.61 electrons, and the two across it 1.71 each on average. These counts move charge from anions to cations, so they compare only between sites with like neighbours, and to about 0.03 electron. So small an imbalance says little about the gradient.", "The remaining notes are on the crystal's structure and ground state.", "The crystal lies 40 meV per atom above another structure of this formula, a measured one (COD 1526869) in space group Pnma."]}, "run_times": {"this_property": ["r²SCAN single point with electric field gradients (5 atoms, 686 k-points): 6 s on 4 vCPUs (Intel Xeon).", "r²SCAN single point (5 atoms, 686 k-points): 4 s on 4 vCPUs (Intel Xeon).", "Together these used 40 vCPU-seconds."]}}